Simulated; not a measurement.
{"material": "amorphous AlScO₃ on In₂AsP", "family": "amorphous insulators on silicon, germanium and other cubic channels", "design": {"channel": "In2AsP", "host": "Al", "guest": "Sc", "share": 0.5, "nitrogen": 0}, "what": "one periodic stack of amorphous AlScO₃ and In₂AsP(001), with two interfaces", "formula": "Al33In48Sc33As20O111P20", "method": "A stack is periodic, with two abrupt interfaces on In₂AsP(001), and has no native oxide, interlayer, hydrogen or fixed charge. Both of the channel's faces end in In. The insulator has just enough extra anions to take the electrons of the faces' cut bonds. The channel is an unstrained, ordered cell of eight atoms, and not a random alloy. The insulator was melted and quenched between the faces by the learned potential PET-MAD, with every mass set to 25 u, under restraints that keep the channel whole, its back bonds free of anions, the anions apart and the film unpolarised. Then r²SCAN relaxed it for up to about eight steps at one k-point, with the channel's inner planes held, and lined up the two sides by the potentials at their atoms. The insulator's edges are medians over 6 cells of the glass alone, which PET-MAD quenched and r²SCAN relaxed. They are from PBE0 with 1/ε∞ of exact exchange, in one snapshot of PET-MAD's zero-point and 300 K vibrations. The channel's edges are HSE06's at r²SCAN's lattice, with the valence edge raised as spin–orbit coupling raises r²SCAN's. The code is our DFT code, but for the channel's lattice and spin–orbit shift and the glass's ε∞, which are VASP's.", "check_against_measurements": {"summary": "This method failed its check, against internal photoemission from one group on 12 channels and photoemission from seven groups on silicon. Between channels, a change in the insulator's conduction edge over the channel's valence edge was 0.68 eV off (root mean square), where 0.5 was allowed and predicting no change gives 0.70. A change of insulator was 0.69 eV off for electrons, against 0.64, and 0.87 for holes, against 0.92. Without silica, both were about twice as far off as predicting no change. Against internal photoemission, the conduction edges of insulators other than silica lay 0.5 eV too low on silicon, on average, and 0.5 eV too high on germanium. Barriers for holes were 0.7 eV too high on average, and Al₂O₃'s and HfO₂'s on silicon 0.9 to 2.3 eV too high. Nine of the alloy channels weren't compared, SiGe among them. The channel's gap, which the barrier for electrons subtracts, is unchecked, as are the density, the permittivity and the bonds.", "properties": {}}, "caveats": ["The potential feels no long-range field, and it sets where the ions near the interface end up, and so the interface's dipole. Melting eight pairs again in r²SCAN moved their mean barriers by up to 0.7 eV, and the standard errors leave that out.", "A stack has a gap if r²SCAN gives it over 0.3 eV at its one k-point. The others are averaged in, and the mean is unsound if they are the majority.", "By our own rule, a cell is partly crystallised if its cations' strongest Bragg peak is over half a perfect crystal's. Glassy ones have 0.15 to 0.4 of it, and some lie between.", "The hybrid's gaps of these glasses can miss those of real films by about 2 eV either way. Silica's is 9.9 eV against a measured 8.9 (Afanas'ev and Stesmans, 2000)."], "this_stack": {"electron_barrier_ev": 3.331, "hole_barrier_ev": 2.455, "r2scan_gap_at_one_k_point_ev": 1.476}, "mean_of_all_stacks": {"electron_barrier_ev": 3.241, "hole_barrier_ev": 2.546, "percent_with_a_gap": 100.0}, "partly_crystallised": false, "strongest_bragg_peak_of_the_cations": 0.154, "mean_atom_of_the_channel_faces": {"bonds_to_insulator_anions": 2.188, "bonds_to_insulator_cations": 0.312, "bonds_along_the_face": 0.0, "share_with_under_four_bonds": 0.125}, "largest_force_left_ev_angstrom": 0.083, "quench_ps": 13.8, "structure_from_learned_potential": {"lattice_angstrom": [[12.012, 0.0, 0.0], [0.0, 12.012, 0.0], [0.0, 0.0, 32.831]], "sites_fractional": [["In", 0.0377, 0.0279, 0.454], ["In", 0.2788, 0.2488, 0.4572], ["In", 0.9884, 0.4846, 0.4558], ["In", 0.2732, 0.7757, 0.4653], ["In", 0.4965, 0.9931, 0.4594], ["In", 0.7459, 0.2444, 0.4503], ["In", 0.4974, 0.4936, 0.4564], ["In", 0.7032, 0.7296, 0.458], ["P", 0.1333, 0.3743, 0.4149], ["As", 0.3849, 0.1195, 0.409], ["P", 0.1343, 0.872, 0.415], ["As", 0.3686, 0.6288, 0.415], ["P", 0.6258, 0.3783, 0.4104], ["As", 0.8863, 0.1255, 0.4095], ["P", 0.6183, 0.8721, 0.4114], ["As", 0.8671, 0.6263, 0.4158], ["In", 0.0115, 0.2564, 0.3654], ["In", 0.246, 0.9982, 0.3658], ["In", 0.0066, 0.7506, 0.3681], ["In", 0.2451, 0.503, 0.367], ["In", 0.5077, 0.2513, 0.3648], ["In", 0.7455, 0.998, 0.367], ["In", 0.4988, 0.7468, 0.3661], ["In", 0.7475, 0.5018, 0.3651], ["P", 0.125, 0.125, 0.3201], ["As", 0.375, 0.375, 0.3201], ["P", 0.125, 0.625, 0.3201], ["As", 0.375, 0.875, 0.3201], ["P", 0.625, 0.125, 0.3201], ["As", 0.875, 0.375, 0.3201], ["P", 0.625, 0.625, 0.3201], ["As", 0.875, 0.875, 0.3201], ["In", 0.004, 0.0, 0.2744], ["In", 0.246, 0.25, 0.2744], ["In", 0.004, 0.5, 0.2744], ["In", 0.246, 0.75, 0.2744], ["In", 0.504, 0.0, 0.2744], ["In", 0.746, 0.25, 0.2744], ["In", 0.504, 0.5, 0.2744], ["In", 0.746, 0.75, 0.2744], ["P", 0.125, 0.375, 0.2287], ["As", 0.375, 0.125, 0.2287], ["P", 0.125, 0.875, 0.2287], ["As", 0.375, 0.625, 0.2287], ["P", 0.625, 0.375, 0.2287], ["As", 0.875, 0.125, 0.2287], ["P", 0.625, 0.875, 0.2287], ["As", 0.875, 0.625, 0.2287], ["In", 0.004, 0.25, 0.1829], ["In", 0.246, 0.0, 0.1829], ["In", 0.004, 0.75, 0.1829], ["In", 0.246, 0.5, 0.1829], ["In", 0.504, 0.25, 0.1829], ["In", 0.746, 0.0, 0.1829], ["In", 0.504, 0.75, 0.1829], ["In", 0.746, 0.5, 0.1829], ["P", 0.125, 0.125, 0.1372], ["As", 0.375, 0.375, 0.1372], ["P", 0.125, 0.625, 0.1372], ["As", 0.375, 0.875, 0.1372], ["P", 0.625, 0.125, 0.1372], ["As", 0.875, 0.375, 0.1372], ["P", 0.625, 0.625, 0.1372], ["As", 0.875, 0.875, 0.1372], ["In", 0.005, 0.0019, 0.0912], ["In", 0.2502, 0.2442, 0.0913], ["In", 0.9973, 0.5077, 0.0929], ["In", 0.249, 0.7508, 0.0893], ["In", 0.5053, 0.0023, 0.0895], ["In", 0.7382, 0.2541, 0.0917], ["In", 0.5027, 0.5045, 0.0902], ["In", 0.7555, 0.7401, 0.0916], ["P", 0.124, 0.3795, 0.0521], ["As", 0.3837, 0.1332, 0.0407], ["P", 0.1174, 0.8665, 0.0423], ["As", 0.3994, 0.6456, 0.0391], ["P", 0.6028, 0.3638, 0.0447], ["As", 0.8859, 0.1469, 0.0493], ["P", 0.6495, 0.8831, 0.0466], ["As", 0.8646, 0.6081, 0.0425], ["In", 0.9823, 0.3033, 0.9998], ["In", 0.2546, 0.9887, 0.0055], ["In", 0.9996, 0.7303, 0.9962], ["In", 0.2494, 0.5072, 0.0116], ["In", 0.4813, 0.2742, 0.9807], ["In", 0.7928, 0.998, 0.0037], ["In", 0.5821, 0.7445, 0.994], ["In", 0.7167, 0.4655, 0.9926], ["O", 0.9599, 0.5247, 0.8962], ["O", 0.1492, 0.138, 0.4778], ["Al", 0.6894, 0.329, 0.5477], ["Al", 0.9232, 0.8242, 0.5148], ["O", 0.2938, 0.3562, 0.8093], ["Sc", 0.6814, 0.1837, 0.7199], ["Sc", 0.4433, 0.6959, 0.6278], ["O", 0.3862, 0.3823, 0.4825], ["Sc", 0.2714, 0.8757, 0.6974], ["Al", 0.6512, 0.0864, 0.52], ["O", 0.1308, 0.6126, 0.6732], ["Sc", 0.8896, 0.6927, 0.7627], ["O", 0.7062, 0.917, 0.6089], ["O", 0.8528, 0.3857, 0.9637], ["Sc", 0.4964, 0.0454, 0.7614], ["O", 0.3195, 0.0986, 0.7541], ["O", 0.3276, 0.9984, 0.5709], ["O", 0.6519, 0.8924, 0.687], ["O", 0.5205, 0.0218, 0.5259], ["O", 0.6772, 0.2318, 0.8776], ["O", 0.4507, 0.8546, 0.6221], ["O", 0.0615, 0.7287, 0.5942], ["O", 0.5347, 0.3171, 0.7157], ["Al", 0.1, 0.8406, 0.781], ["Al", 0.7585, 0.8529, 0.6523], ["O", 0.0304, 0.0632, 0.8924], ["O", 0.3665, 0.5036, 0.6851], ["O", 0.67, 0.8254, 0.9426], ["Sc", 0.0438, 0.4743, 0.7029], ["Al", 0.984, 0.8469, 0.6089], ["O", 0.3966, 0.8729, 0.4884], ["O", 0.9097, 0.5277, 0.7334], ["Al", 0.6272, 0.3656, 0.8965], ["O", 0.9353, 0.1754, 0.9567], ["Sc", 0.9259, 0.0438, 0.5595], ["O", 0.1391, 0.495, 0.8147], ["O", 0.6041, 0.4439, 0.5506], ["O", 0.2846, 0.6559, 0.6132], ["O", 0.8872, 0.1143, 0.8073], ["O", 0.89, 0.8528, 0.5678], ["O", 0.7884, 0.3091, 0.5078], ["Sc", 0.7784, 0.1908, 0.9324], ["O", 0.1573, 0.5589, 0.5564], ["O", 0.5017, 0.1904, 0.7994], ["Sc", 0.5021, 0.1791, 0.8617], ["O", 0.3172, 0.7134, 0.7158], ["Sc", 0.8127, 0.2481, 0.8338], ["Al", 0.9116, 0.3163, 0.5452], ["O", 0.7273, 0.4866, 0.6518], ["Sc", 0.1638, 0.1808, 0.5375], ["Sc", 0.9957, 0.9988, 0.8353], ["O", 0.5301, 0.679, 0.6841], ["Al", 0.484, 0.5007, 0.8375], ["O", 0.1814, 0.5141, 0.7397], ["O", 0.7418, 0.4535, 0.8912], ["O", 0.1328, 0.6776, 0.8947], ["O", 0.1923, 0.9107, 0.7469], ["O", 0.9028, 0.288, 0.886], ["Sc", 0.6994, 0.0935, 0.6054], ["O", 0.9585, 0.8942, 0.7859], ["O", 0.6925, 0.21, 0.6569], ["Al", 0.9318, 0.9724, 0.9172], ["Al", 0.7611, 0.7082, 0.9327], ["O", 0.3768, 0.4879, 0.5593], ["Sc", 0.5064, 0.2277, 0.6584], ["O", 0.486, 0.4786, 0.7833], ["O", 0.433, 0.2983, 0.5754], ["O", 0.7966, 0.3064, 0.7319], ["O", 0.7409, 0.7105, 0.6653], ["O", 0.9512, 0.6455, 0.8219], ["Sc", 0.2179, 0.0033, 0.6147], ["Al", 0.3052, 0.6175, 0.5603], ["O", 0.4008, 0.9467, 0.8017], ["O", 0.5714, 0.7148, 0.7563], ["O", 0.6727, 0.0569, 0.7622], ["O", 0.8007, 0.3952, 0.8071], ["Sc", 0.5558, 0.4765, 0.6875], ["O", 0.6767, 0.6189, 0.9651], ["O", 0.7856, 0.6894, 0.8809], ["O", 0.1741, 0.7422, 0.8151], ["Al", 0.1023, 0.6886, 0.5434], ["Sc", 0.9515, 0.2374, 0.7237], ["Sc", 0.7959, 0.3422, 0.6447], ["O", 0.8054, 0.0419, 0.9016], ["O", 0.1495, 0.9716, 0.8161], ["O", 0.0798, 0.146, 0.6826], ["O", 0.0061, 0.7098, 0.5064], ["O", 0.9822, 0.1865, 0.538], ["Sc", 0.0418, 0.2117, 0.9131], ["Al", 0.1888, 0.3911, 0.7703], ["O", 0.2139, 0.2052, 0.9206], ["O", 0.1247, 0.6013, 0.981], ["Al", 0.3004, 0.3735, 0.6825], ["O", 0.2959, 0.9943, 0.9478], ["O", 0.9821, 0.4295, 0.5149], ["Sc", 0.5894, 0.6423, 0.5473], ["O", 0.7834, 0.8048, 0.5056], ["O", 0.9816, 0.9558, 0.507], ["O", 0.1722, 0.163, 0.599], ["O", 0.2861, 0.3191, 0.7331], ["Al", 0.7348, 0.8342, 0.5615], ["O", 0.3557, 0.0812, 0.8661], ["O", 0.906, 0.7073, 0.9444], ["O", 0.9516, 0.8745, 0.8772], ["O", 0.3405, 0.2445, 0.6627], ["Sc", 0.103, 0.5384, 0.9247], ["O", 0.5273, 0.3835, 0.638], ["Sc", 0.0834, 0.2756, 0.6335], ["Al", 0.2666, 0.9925, 0.7853], ["Al", 0.2346, 0.3405, 0.9368], ["O", 0.3015, 0.021, 0.6683], ["O", 0.3312, 0.3799, 0.9739], ["Al", 0.3498, 0.3506, 0.5344], ["O", 0.6457, 0.1122, 0.4685], ["O", 0.5976, 0.8144, 0.5431], ["O", 0.0558, 0.7104, 0.7555], ["O", 0.7614, 0.028, 0.5462], ["O", 0.5276, 0.1022, 0.7032], ["O", 0.7337, 0.6853, 0.5816], ["Al", 0.8736, 0.4189, 0.9109], ["Sc", 0.4414, 0.8704, 0.5506], ["O", 0.1993, 0.3453, 0.5333], ["O", 0.606, 0.5783, 0.8338], ["O", 0.2234, 0.4363, 0.8965], ["O", 0.2365, 0.7274, 0.5265], ["Al", 0.7926, 0.4516, 0.7547], ["O", 0.355, 0.5658, 0.8493], ["O", 0.8658, 0.0811, 0.7125], ["Sc", 0.4337, 0.3214, 0.7688], ["O", 0.6601, 0.4996, 0.7339], ["Al", 0.0956, 0.4328, 0.5501], ["O", 0.785, 0.8109, 0.7411], ["O", 0.6247, 0.3431, 0.9498], ["O", 0.5579, 0.5823, 0.6095], ["Sc", 0.2727, 0.7167, 0.8632], ["Al", 0.2534, 0.589, 0.7033], ["O", 0.1649, 0.3884, 0.6637], ["Al", 0.1606, 0.7035, 0.6339], ["Al", 0.7008, 0.6129, 0.6271], ["Al", 0.2539, 0.4575, 0.8452], ["O", 0.6797, 0.0839, 0.9629], ["O", 0.4317, 0.6978, 0.5596], ["O", 0.95, 0.3344, 0.6716], ["Sc", 0.6587, 0.9755, 0.9153], ["O", 0.8008, 0.3304, 0.5832], ["O", 0.0896, 0.3621, 0.9502], ["O", 0.3325, 0.1957, 0.5191], ["O", 0.0621, 0.3339, 0.7496], ["O", 0.5551, 0.0086, 0.8697], ["O", 0.3765, 0.8292, 0.8768], ["Sc", 0.9555, 0.0408, 0.6606], ["O", 0.1745, 0.8435, 0.6489], ["O", 0.0462, 0.9782, 0.6029], ["Al", 0.0886, 0.6259, 0.7997], ["O", 0.0175, 0.3618, 0.5862], ["O", 0.7599, 0.6024, 0.7836], ["O", 0.5278, 0.0898, 0.6193], ["O", 0.9053, 0.8752, 0.6535], ["Al", 0.4569, 0.745, 0.7246], ["O", 0.6273, 0.1965, 0.5553], ["Al", 0.4973, 0.433, 0.5886], ["Al", 0.3227, 0.1079, 0.9173], ["Al", 0.6097, 0.5796, 0.7777], ["Sc", 0.2524, 0.1524, 0.7029], ["Sc", 0.5085, 0.9632, 0.664], ["Sc", 0.4369, 0.1326, 0.5637], ["Sc", 0.8221, 0.9786, 0.76], ["Al", 0.4218, 0.951, 0.8553], ["O", 0.6008, 0.6112, 0.4858], ["Sc", 0.7773, 0.5619, 0.8424], ["O", 0.4399, 0.89, 0.7172], ["O", 0.9168, 0.9276, 0.9679], ["O", 0.5069, 0.3782, 0.8669], ["O", 0.8688, 0.1082, 0.6171], ["Al", 0.6679, 0.7568, 0.7126], ["O", 0.4453, 0.1908, 0.926], ["Sc", 0.9605, 0.7098, 0.8813]]}, "structure_after_r2scan": {"lattice_angstrom": [[12.012, 0.0, 0.0], [0.0, 12.012, 0.0], [0.0, 0.0, 32.831]], "sites_fractional": [["In", 0.0326, 0.0289, 0.4545], ["In", 0.2731, 0.2508, 0.4569], ["In", 0.9849, 0.4898, 0.4571], ["In", 0.2687, 0.7774, 0.4652], ["In", 0.4933, 0.9948, 0.4596], ["In", 0.7427, 0.2464, 0.4512], ["In", 0.4951, 0.4929, 0.4568], ["In", 0.6985, 0.7305, 0.4583], ["P", 0.1299, 0.378, 0.4154], ["As", 0.3818, 0.1206, 0.4093], ["P", 0.1308, 0.8738, 0.4148], ["As", 0.3668, 0.6297, 0.4155], ["P", 0.6236, 0.3792, 0.4104], ["As", 0.8824, 0.1274, 0.4102], ["P", 0.6158, 0.8741, 0.4114], ["As", 0.8637, 0.6282, 0.4159], ["In", 0.0104, 0.256, 0.3661], ["In", 0.2455, 0.9982, 0.366], ["In", 0.0048, 0.7494, 0.3683], ["In", 0.2452, 0.5031, 0.3672], ["In", 0.5065, 0.25, 0.3651], ["In", 0.7453, 0.9983, 0.3673], ["In", 0.4982, 0.7464, 0.3665], ["In", 0.7475, 0.5017, 0.3653], ["P", 0.125, 0.125, 0.3201], ["As", 0.375, 0.375, 0.3201], ["P", 0.125, 0.625, 0.3201], ["As", 0.375, 0.875, 0.3201], ["P", 0.625, 0.125, 0.3201], ["As", 0.875, 0.375, 0.3201], ["P", 0.625, 0.625, 0.3201], ["As", 0.875, 0.875, 0.3201], ["In", 0.004, 0.0, 0.2744], ["In", 0.246, 0.25, 0.2744], ["In", 0.004, 0.5, 0.2744], ["In", 0.246, 0.75, 0.2744], ["In", 0.504, 0.0, 0.2744], ["In", 0.746, 0.25, 0.2744], ["In", 0.504, 0.5, 0.2744], ["In", 0.746, 0.75, 0.2744], ["P", 0.125, 0.375, 0.2287], ["As", 0.375, 0.125, 0.2287], ["P", 0.125, 0.875, 0.2287], ["As", 0.375, 0.625, 0.2287], ["P", 0.625, 0.375, 0.2287], ["As", 0.875, 0.125, 0.2287], ["P", 0.625, 0.875, 0.2287], ["As", 0.875, 0.625, 0.2287], ["In", 0.004, 0.25, 0.1829], ["In", 0.246, 0.0, 0.1829], ["In", 0.004, 0.75, 0.1829], ["In", 0.246, 0.5, 0.1829], ["In", 0.504, 0.25, 0.1829], ["In", 0.746, 0.0, 0.1829], ["In", 0.504, 0.75, 0.1829], ["In", 0.746, 0.5, 0.1829], ["P", 0.125, 0.125, 0.1372], ["As", 0.375, 0.375, 0.1372], ["P", 0.125, 0.625, 0.1372], ["As", 0.375, 0.875, 0.1372], ["P", 0.625, 0.125, 0.1372], ["As", 0.875, 0.375, 0.1372], ["P", 0.625, 0.625, 0.1372], ["As", 0.875, 0.875, 0.1372], ["In", 0.0047, 0.0011, 0.0909], ["In", 0.2474, 0.2466, 0.091], ["In", 0.9954, 0.5088, 0.0922], ["In", 0.2482, 0.7502, 0.0891], ["In", 0.5045, 0.003, 0.0893], ["In", 0.7373, 0.2547, 0.0917], ["In", 0.502, 0.5047, 0.0898], ["In", 0.7546, 0.74, 0.091], ["P", 0.1168, 0.3762, 0.051], ["As", 0.3803, 0.1331, 0.0405], ["P", 0.1124, 0.8621, 0.042], ["As", 0.3947, 0.6428, 0.0381], ["P", 0.5969, 0.3582, 0.0452], ["As", 0.8813, 0.1424, 0.0489], ["P", 0.6443, 0.8801, 0.0462], ["As", 0.8577, 0.6037, 0.0413], ["In", 0.9698, 0.2981, 0.9989], ["In", 0.2506, 0.9857, 0.0064], ["In", 0.9905, 0.728, 0.9946], ["In", 0.2406, 0.5066, 0.011], ["In", 0.4675, 0.2722, 0.9799], ["In", 0.7855, 0.9939, 0.0029], ["In", 0.575, 0.741, 0.9936], ["In", 0.7029, 0.4587, 0.9907], ["O", 0.9459, 0.5147, 0.895], ["O", 0.1449, 0.1386, 0.4774], ["Al", 0.6856, 0.3283, 0.5491], ["Al", 0.9186, 0.8246, 0.5146], ["O", 0.2806, 0.3492, 0.8093], ["Sc", 0.6571, 0.1918, 0.7201], ["Sc", 0.4346, 0.697, 0.627], ["O", 0.3827, 0.3822, 0.4821], ["Sc", 0.2597, 0.873, 0.6978], ["Al", 0.6477, 0.0888, 0.5202], ["O", 0.122, 0.6093, 0.6734], ["Sc", 0.8758, 0.6951, 0.7634], ["O", 0.7008, 0.9149, 0.6075], ["O", 0.8375, 0.3754, 0.9621], ["Sc", 0.4814, 0.041, 0.7606], ["O", 0.3035, 0.0943, 0.7545], ["O", 0.3207, 0.9995, 0.5693], ["O", 0.6392, 0.8924, 0.6851], ["O", 0.5183, 0.021, 0.526], ["O", 0.6624, 0.2234, 0.8779], ["O", 0.4383, 0.8556, 0.6211], ["O", 0.0548, 0.7252, 0.594], ["O", 0.5231, 0.3145, 0.7155], ["Al", 0.0854, 0.8332, 0.7802], ["Al", 0.7482, 0.8509, 0.6517], ["O", 0.0177, 0.054, 0.8918], ["O", 0.3538, 0.5017, 0.6885], ["O", 0.6628, 0.8201, 0.9418], ["Sc", 0.03, 0.4713, 0.7023], ["Al", 0.9764, 0.8427, 0.609], ["O", 0.3918, 0.8748, 0.4879], ["O", 0.898, 0.5245, 0.7328], ["Al", 0.6117, 0.3586, 0.8956], ["O", 0.9244, 0.1665, 0.956], ["Sc", 0.9213, 0.0432, 0.5605], ["O", 0.1241, 0.4849, 0.8155], ["O", 0.5994, 0.4428, 0.5514], ["O", 0.2773, 0.6517, 0.6126], ["O", 0.8698, 0.1056, 0.8075], ["O", 0.8845, 0.851, 0.5675], ["O", 0.7837, 0.3087, 0.5089], ["Sc", 0.7704, 0.18, 0.9304], ["O", 0.153, 0.5576, 0.5547], ["O", 0.4881, 0.1854, 0.7983], ["Sc", 0.4881, 0.1727, 0.8607], ["O", 0.3041, 0.7115, 0.7172], ["Sc", 0.7977, 0.2408, 0.8334], ["Al", 0.9072, 0.3149, 0.5464], ["O", 0.7161, 0.484, 0.6514], ["Sc", 0.1605, 0.1783, 0.5373], ["Sc", 0.9797, 0.9897, 0.8347], ["O", 0.5173, 0.6809, 0.6837], ["Al", 0.471, 0.4955, 0.8365], ["O", 0.1642, 0.517, 0.743], ["O", 0.7293, 0.4417, 0.8893], ["O", 0.1211, 0.6664, 0.8933], ["O", 0.1761, 0.9074, 0.7462], ["O", 0.8901, 0.2769, 0.8852], ["Sc", 0.6926, 0.0915, 0.6057], ["O", 0.9423, 0.8846, 0.7861], ["O", 0.6786, 0.2075, 0.657], ["Al", 0.9208, 0.9617, 0.9165], ["Al", 0.7537, 0.7022, 0.9315], ["O", 0.3727, 0.4882, 0.558], ["Sc", 0.4928, 0.2271, 0.6561], ["O", 0.4726, 0.4753, 0.7823], ["O", 0.4266, 0.2978, 0.576], ["O", 0.7848, 0.3066, 0.7276], ["O", 0.7283, 0.709, 0.665], ["O", 0.9433, 0.6369, 0.8196], ["Sc", 0.2121, 0.9998, 0.6139], ["Al", 0.299, 0.6166, 0.5594], ["O", 0.386, 0.9421, 0.8012], ["O", 0.5585, 0.7114, 0.7561], ["O", 0.6585, 0.0589, 0.7597], ["O", 0.7862, 0.3858, 0.8049], ["Sc", 0.5408, 0.4768, 0.6886], ["O", 0.6704, 0.6152, 0.9651], ["O", 0.7755, 0.6801, 0.8798], ["O", 0.1627, 0.7311, 0.8116], ["Al", 0.0962, 0.6872, 0.5429], ["Sc", 0.9409, 0.2328, 0.7222], ["Sc", 0.7853, 0.3393, 0.6472], ["O", 0.7941, 0.0313, 0.9005], ["O", 0.1345, 0.9622, 0.8159], ["O", 0.072, 0.146, 0.682], ["O", 0.9993, 0.708, 0.5059], ["O", 0.9783, 0.1854, 0.5388], ["Sc", 0.0308, 0.2018, 0.9125], ["Al", 0.1745, 0.3869, 0.771], ["O", 0.2017, 0.1945, 0.9237], ["O", 0.1149, 0.5964, 0.9798], ["Al", 0.2893, 0.3717, 0.6827], ["O", 0.2973, 0.9867, 0.9489], ["O", 0.9775, 0.427, 0.5151], ["Sc", 0.5826, 0.641, 0.5473], ["O", 0.7786, 0.8077, 0.5052], ["O", 0.9806, 0.955, 0.5079], ["O", 0.1644, 0.1586, 0.5987], ["O", 0.2724, 0.3178, 0.7331], ["Al", 0.7296, 0.8303, 0.5612], ["O", 0.3417, 0.0748, 0.8662], ["O", 0.8986, 0.6997, 0.9427], ["O", 0.9399, 0.8647, 0.8765], ["O", 0.3279, 0.2439, 0.6622], ["Sc", 0.0887, 0.5293, 0.9242], ["O", 0.5124, 0.3864, 0.6389], ["Sc", 0.0771, 0.2735, 0.6336], ["Al", 0.2511, 0.9867, 0.7851], ["Al", 0.2208, 0.3325, 0.9375], ["O", 0.2921, 0.0183, 0.6681], ["O", 0.3172, 0.3759, 0.9739], ["Al", 0.3454, 0.3496, 0.5341], ["O", 0.6404, 0.1154, 0.4688], ["O", 0.5924, 0.8117, 0.5427], ["O", 0.04, 0.7077, 0.7528], ["O", 0.7585, 0.0325, 0.5464], ["O", 0.5069, 0.1031, 0.7027], ["O", 0.728, 0.682, 0.5813], ["Al", 0.8604, 0.4087, 0.9096], ["Sc", 0.436, 0.8704, 0.55], ["O", 0.1951, 0.3436, 0.5333], ["O", 0.5936, 0.5722, 0.8333], ["O", 0.21, 0.4251, 0.8964], ["O", 0.23, 0.7281, 0.526], ["Al", 0.7813, 0.4485, 0.7534], ["O", 0.3412, 0.5581, 0.8489], ["O", 0.8672, 0.073, 0.7133], ["Sc", 0.419, 0.3178, 0.769], ["O", 0.6478, 0.4967, 0.7339], ["Al", 0.0912, 0.4309, 0.5498], ["O", 0.7679, 0.8104, 0.7409], ["O", 0.6021, 0.3498, 0.949], ["O", 0.5499, 0.5826, 0.6092], ["Sc", 0.2574, 0.709, 0.861], ["Al", 0.2399, 0.5872, 0.7055], ["O", 0.1549, 0.3887, 0.6642], ["Al", 0.1535, 0.6986, 0.6338], ["Al", 0.6929, 0.6102, 0.6268], ["Al", 0.2402, 0.4499, 0.8455], ["O", 0.6706, 0.0778, 0.9621], ["O", 0.4243, 0.6988, 0.5591], ["O", 0.9425, 0.333, 0.6708], ["Sc", 0.6454, 0.969, 0.9146], ["O", 0.7962, 0.3266, 0.5848], ["O", 0.0754, 0.3552, 0.9499], ["O", 0.3291, 0.1961, 0.5182], ["O", 0.0497, 0.3298, 0.749], ["O", 0.5408, 0.0015, 0.869], ["O", 0.3603, 0.8221, 0.8752], ["Sc", 0.9505, 0.0344, 0.6611], ["O", 0.1687, 0.8385, 0.6484], ["O", 0.0396, 0.9739, 0.6037], ["Al", 0.0792, 0.6137, 0.7941], ["O", 0.0134, 0.3618, 0.5863], ["O", 0.7485, 0.5983, 0.7834], ["O", 0.5182, 0.0879, 0.6187], ["O", 0.8957, 0.8699, 0.653], ["Al", 0.4436, 0.7426, 0.7251], ["O", 0.6205, 0.1968, 0.556], ["Al", 0.4902, 0.4336, 0.5887], ["Al", 0.3137, 0.1013, 0.9179], ["Al", 0.598, 0.5771, 0.7775], ["Sc", 0.2416, 0.1501, 0.7028], ["Sc", 0.4934, 0.964, 0.6637], ["Sc", 0.4318, 0.1319, 0.5626], ["Sc", 0.8068, 0.9775, 0.7594], ["Al", 0.407, 0.9442, 0.8548], ["O", 0.5978, 0.6112, 0.4859], ["Sc", 0.7658, 0.5529, 0.8415], ["O", 0.428, 0.8876, 0.7172], ["O", 0.9085, 0.9195, 0.9675], ["O", 0.4941, 0.3709, 0.8646], ["O", 0.8616, 0.1047, 0.6186], ["Al", 0.653, 0.7565, 0.7115], ["O", 0.4337, 0.1881, 0.9249], ["Sc", 0.9514, 0.6995, 0.8787]]}, "definitions": "The barrier for holes is the channel's valence edge less the insulator's, and that for electrons is the insulator's conduction edge less the channel's. By our own rule, the glass's valence edge passes over one filled level for every 20 anions, which in oxides usually puts it 0.2 to 0.7 eV under the highest, and with nitrogen can put it further. Its conduction edge passes over up to as many empty levels that are spread over fewer than ten atoms.", "run_times": ["r²SCAN and HSE06 on the channel's crystal in our DFT code (8 atoms): 118 s on 16 vCPUs (AMD EPYC).", "melt, quench and vibrations of the glass with PET-MAD, 6 runs (115 atoms): 2,733 to 3,621 s each on 4 vCPUs (AMD EPYC).", "r²SCAN relaxation of the glass in our DFT code, 6 runs (115 atoms): 91 to 997 s each on 16 vCPUs (AMD EPYC, Intel Xeon).", "levels of the glass in our DFT code, once with HSE06 and twice with dielectric-dependent PBE0, 6 runs (115 atoms): 231 to 349 s each on 16 vCPUs (AMD EPYC, Intel Xeon).", "melt and quench of the insulator on the channel with PET-MAD, 10 runs (265 atoms): 601 to 2,097 s each on 16 vCPUs (AMD EPYC, Intel Xeon).", "r²SCAN relaxation of the stack in our DFT code, 10 runs (265 atoms): 243 to 558 s each on 16 vCPUs (AMD EPYC, Intel Xeon)."]}